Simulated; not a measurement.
{"formula": "RuSeS", "space_group": "P2_13", "property": "second-order optical susceptibility", "method": {"name": "r²SCAN perturbation theory to third order, for the electrons at low frequency with the ions held", "program": "The DFT code, with our own scripts for the figures over directions", "known_error": "In our tests on CdTe, ZnGeP₂, GaAs and ZnO, whose gaps in r²SCAN are under 1.5 eV, the largest entries were 1.2, 1.2, 1.35 and 3.2 times those measured with infrared light (ZnO's by Zu et al., arXiv:2304.14532), and a smaller entry was far rougher."}, "notes": ["The response has local fields but no excitons, and keeps r²SCAN's own gap, which is about 0.7 eV on its k-mesh, though a mesh can miss the band edges.", "d is half of χ⁽²⁾, in Voigt's notation with x, y and z along a, b and c. Symmetry, and Kleinman's at low frequency, gives the entries that aren't listed, and all change sign in the inverted crystal.", "A powder's d is Kurtz and Perry's root mean square over orientations, which ignores phase matching. The largest d is a size, without its sign.", "A direction in square brackets is a lattice vector's."], "values": {"powder_d_pm_per_V": 9.74, "largest_d_with_pump_and_harmonic_polarised_alike_pm_per_V": 13.3, "light_polarised_for_that_d": "along [111]", "d_pm_per_V": {"d14": -11.5}, "refractive_index": 3.935, "miller_ratio_pm_per_V": 0.003}, "structure": {"cell": {"a": 5.804}, "sites": [["Ru", "4a", 0.008, 0.008, 0.008], ["Se", "4a", 0.3821, 0.3821, 0.3821], ["S", "4a", 0.6151, 0.6151, 0.6151]], "relaxed_in": "r²SCAN", "starting_structure": "a calculated one from the Materials Project"}, "ground_state": {"method": "r²SCAN", "program": "dft", "energy_above_hull_meV_per_atom": 18, "magnetic_order": "none"}, "notes_on_the_results": {"notes": ["Miller's ratio is the powder's d over the cube of the mean linear susceptibility. The run bounds its own numerical error at 0.01 pm/V in an entry of d.", "The remaining notes are on the crystal's structure and ground state.", "At its size, the gap in r²SCAN is typically 20 to 40% too narrow, by our tests, and can be under half the real one."]}, "run_times": {"this_property": ["r²SCAN DFPT Raman tensors and χ⁽²⁾ with their ground state (12 atoms, 4×4×4 k-mesh, 6×6×6 k-mesh for the density and further k-points of its own for the field's response): 58 s on 16 vCPUs (AMD EPYC)."]}}